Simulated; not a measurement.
{"property": "binding energies and charge levels of a defect pair", "host": "wurtzite GaN", "formula": "GaN", "space_group": "P6_3mc", "defect": "B on a site of Ga next to a vacancy of N", "symbol": "B_Ga–v_N", "method": "The defects' values and the gaps are calculated by DFT, and not measured. The main ones are the hybrid HSE06's, with r²SCAN's beside them where those were obtained. The program is the DFT code, a plane-wave PAW code, at 420 eV, with one mean-value k-point in each supercell. In every functional the cell is held at r²SCAN's lattice, and the host's sites and the distances between them are r²SCAN's. At each charge r²SCAN relaxed many starts in the small cell (sites, bonds made or broken, spins and random moves), and the best of those in the main cell. HSE06 then relaxed the best few at the charges that might be stable, with further starts where a carrier might settle on one atom. Charged cells have Kumagai and Oba's correction (Phys. Rev. B 89, 195205), by our own code, with the static permittivity. Band edges are the perfect crystal's in the same functional, a hybrid's from a coarse mesh plus r²SCAN's change to a fine one, and they aren't shifted to the measured gap. As a check of the size, r²SCAN's lowest structures were relaxed again in the large cell. There is no spin–orbit coupling, dispersion term or vibrational energy. Each run's spin is collinear and fixed. Open shells with no net spin were tried only on dangling bonds in a covalent crystal, or where some moments had turned over by themselves. Holes on separate anions were mostly tried only with parallel spins, so their net spin is undecided.", "known_error": "Against 60 measured levels of pairs, most of them in Si and none a deep one in an oxide, this method's HSE06 missed by 0.09 eV on average and by at most 0.42, so close levels or spins may be in the wrong order, and 14 of the 60 came out metastable or at or beyond a band's edge. Against 18 measured binding energies HSE06 missed by 0.21 eV on average and by at most 0.74, nearly always binding too strongly. Other functionals' values weren't checked against measurements. Levels in wide-gap oxides and nitrides are probably less sure, since they move with the share of exact exchange. The large cell moved about 95% of r²SCAN's levels and bindings by 0.09 eV or less, though it tends to move a layered host's further. Searching 61 defects again, with three times the random moves, found a lower state in HSE06 for 5 of them, by 0.2 to 0.5 eV, and at 7 of 183 stable charges.", "definitions": "The two parts are nearest neighbours of their kinds of site, and an interstitial lies beside its partner or on an atom beside it. A binding energy is the separate parts' energy less the pair's, so it's positive where they attract. At a fixed charge the parts share it in the cheapest way that their counted states allow, which may leave a hole (h⁺) or an electron (e⁻) to the crystal. At a given Fermi level each has its own stable charge, and electrons come and go at that level. A neutral defect is the lowest of its neutral state and its charged ones with their carriers given to the crystal, at the band's edge or self-trapped. Each charge has the lowest sites, shape and spin that were found for it, so a level may join states on unlike sites. Levels are thermodynamic. Stable charges, structures and unlabelled values are HSE06's. A level at or just beyond an edge is of a localised state, and may lie inside the real gap, above all where HSE06's is too narrow. Another functional's values are for the same charges, from its own valence band, and may lie outside its own gap. They're left out where no such state was obtained in it, or its lowest isn't counted. A state isn't counted if a carrier has over 30% of its weight spread on the far half of the atoms, so shallow, hydrogen-like levels are missing, and such a donor or acceptor shows as charged across the gap. Nor is one in which the host breaks down at an extreme charge, by joining its anions with more holes than the parts bring or by further atoms leaving their sites, though most that have a milder charge's shape do count, as do most pairs with v_O at +2. Such states weren't searched in full. A state's energy is its cell's less the perfect cell's, with its electrons exchanged at the valence band's top and no reservoir for its atoms. Its nearest atoms are in Å from its middle. An atom's moment is the spin in its share of the cell, which can be a neighbour's dangling bond's. A small v is a vacancy.", "notes_with_values_in_HSE06_unless_they_name_another_method": [], "band_gap_eV": {"HSE06": 3.2, "r2SCAN": 2.35}, "binding_energies": {"at_fixed_charge": [{"reaction": "B_Ga(0) + v_N(+3) → B_Ga–v_N(+3)", "binding_eV": {"HSE06": 1.58, "r2SCAN": 1.53, "r2SCAN_in_the_large_cell": 1.47}}, {"reaction": "B_Ga(0) + v_N(+1) → B_Ga–v_N(+1)", "binding_eV": {"HSE06": 0.95, "r2SCAN": 0.94, "r2SCAN_in_the_large_cell": 0.94}}], "by_fermi_level_in_HSE06": [{"fermi_level": "the valence band's top", "reaction": "B_Ga(+1) + v_N(+3) + e⁻ → B_Ga–v_N(+3)", "binding_eV": {"HSE06": 1.53}}, {"fermi_level": "mid-gap", "reaction": "B_Ga(0) + v_N(+1) → B_Ga–v_N(+1)", "binding_eV": {"HSE06": 0.95}}, {"fermi_level": "the conduction band's bottom", "reaction": "B_Ga(0) + v_N(0) → B_Ga–v_N(+1) + e⁻", "binding_eV": {"HSE06": 0.84}}], "between_neutral_defects_in_HSE06": {"binding_eV": {"HSE06": 0.84}, "with_their_carriers_in_the_crystal": ["B_Ga–v_N(+1)"]}, "further_apart_in_r2SCAN": {"charge": 3, "about": "Some pairings beyond nearest neighbours, on the nearest pair's kinds of site, each relaxed once at its spin, with no search. A negative energy means that it's bound more strongly.", "pairings": [{"sites_apart_Å": 3.23, "energy_above_the_nearest_pair_eV": {"r2SCAN": 1.63}}, {"sites_apart_Å": 3.73, "energy_above_the_nearest_pair_eV": {"r2SCAN": 1.42}}, {"sites_apart_Å": 3.74, "energy_above_the_nearest_pair_eV": {"r2SCAN": 1.38}}, {"sites_apart_Å": 4.54, "energy_above_the_nearest_pair_eV": {"r2SCAN": 1.39}}, {"sites_apart_Å": 4.54, "energy_above_the_nearest_pair_eV": {"r2SCAN": 1.42}}]}}, "stable_charges_in_HSE06": [3, 1], "charge_transition_levels": [{"transition": "(+3/+1)", "above_valence_band_eV": {"HSE06": 0.74, "r2SCAN": 0.16, "r2SCAN_in_the_large_cell": 0.14}, "below_conduction_band_in_HSE06_eV": 2.46}], "levels_of_metastable_charges_between": [{"transition": "(+3/+2)", "above_valence_band_eV": {"HSE06": 0.87, "r2SCAN": 0.24}, "below_conduction_band_in_HSE06_eV": 2.33}, {"transition": "(+2/+1)", "above_valence_band_eV": {"HSE06": 0.61, "r2SCAN": 0.07}, "below_conduction_band_in_HSE06_eV": 2.59}], "parts_alone": {"B_Ga": {"stable_charges_in_HSE06": [1, 0], "charge_transition_levels": [{"transition": "(+1/0)", "above_valence_band_eV": {"HSE06": 0.04, "r2SCAN": -0.42, "r2SCAN_in_the_large_cell": -0.44}, "below_conduction_band_in_HSE06_eV": 3.15}]}, "v_N": {"stable_charges_in_HSE06": [3, 1, 0], "charge_transition_levels": [{"transition": "(+3/+1)", "above_valence_band_eV": {"HSE06": 0.43, "r2SCAN": -0.14, "r2SCAN_in_the_large_cell": -0.13}, "below_conduction_band_in_HSE06_eV": 2.77}, {"transition": "(+1/0)", "above_valence_band_eV": {"HSE06": 3.09, "r2SCAN": 2.42, "r2SCAN_in_the_large_cell": 2.42}, "below_conduction_band_in_HSE06_eV": 0.11}], "levels_of_metastable_charges_between": [{"transition": "(+3/+2)", "above_valence_band_eV": {"HSE06": 0.47, "r2SCAN": -0.13, "r2SCAN_in_the_large_cell": -0.11}, "below_conduction_band_in_HSE06_eV": 2.73}, {"transition": "(+2/+1)", "above_valence_band_eV": {"HSE06": 0.38, "r2SCAN": -0.15, "r2SCAN_in_the_large_cell": -0.14}, "below_conduction_band_in_HSE06_eV": 2.81}], "levels_at_or_just_beyond_an_edge_in_HSE06": [{"transition": "(0/-1)", "above_valence_band_eV": {"HSE06": 3.19, "r2SCAN": 2.61, "r2SCAN_in_the_large_cell": 2.61}, "below_conduction_band_in_HSE06_eV": 0.01}]}}, "states": [{"method": "HSE06", "charge": 3, "stable_for_fermi_levels_eV": [0.0, 0.74], "net_spin_μB": 0, "structure": "One B lies 0.54 Å from a 4-fold site of Ga, with 3 N at 1.52 to 1.53 Å. A 4-fold site of N is empty, 2.48 Å from the B.", "energy_eV": {"HSE06": 4010.496}, "of_which_Kumagai_Oba_correction_eV": 0.992, "nearest_atoms": ["B 1.02 0.59 0.41", "N 1.95 -0.39 -0.28", "N 0.64 1.89 -0.28", "N 0.66 0.38 1.88", "Ga -2.95 0.52 0.35", "Ga -1.02 -2.83 0.35", "Ga -1.03 -0.60 -2.86"], "next_state_found": {"method": "HSE06", "higher_by_eV": {"HSE06": 0.19}, "net_spin_μB": 0, "structure": "One B lies 0.53 Å from a 4-fold site of Ga, with 3 N at 1.52 to 1.53 Å. A 4-fold site of N is empty, 2.48 Å from the B."}}, {"method": "HSE06", "charge": 2, "stable_for_fermi_levels_eV": null, "net_spin_μB": 1, "structure": "One B lies 0.53 Å from a 4-fold site of Ga, with 3 N at 1.52 to 1.53 Å. A 4-fold site of N is empty, 2.48 Å from the B. Its largest moments, in μB, are 0.21 on Ga, 0.21 on Ga and 0.16 on Ga.", "energy_eV": {"HSE06": 4011.367}, "of_which_Kumagai_Oba_correction_eV": 0.362}, {"method": "HSE06", "charge": 1, "stable_for_fermi_levels_eV": [0.74, 3.2], "net_spin_μB": 0, "structure": "One B lies 0.52 Å from a 4-fold site of Ga, with 3 N at 1.52 to 1.53 Å. A 4-fold site of N is empty, 2.48 Å from the B.", "energy_eV": {"HSE06": 4011.978}, "of_which_Kumagai_Oba_correction_eV": 0.029, "nearest_atoms": ["B 0.00 0.00 -1.24", "N -1.32 -0.76 -1.34", "N 1.32 -0.76 -1.34", "N 0.00 1.52 -1.34", "Ga -1.49 -0.87 1.91", "Ga 1.50 -0.87 1.92", "Ga 0.00 1.74 1.92"], "next_state_found": {"method": "HSE06", "higher_by_eV": {"HSE06": 0.05}, "net_spin_μB": 0, "structure": "One B lies 0.54 Å from a 4-fold site of Ga, with 3 N at 1.52 to 1.53 Å. A 4-fold site of N is empty, 2.48 Å from the B."}}, {"method": "HSE06", "charge": 0, "stable_for_fermi_levels_eV": null, "net_spin_μB": 1, "structure": "One B lies 0.52 Å from a 4-fold site of Ga, with 3 N at 1.52 to 1.53 Å. A 4-fold site of N is empty, 2.47 Å from the B. Its largest moments, in μB, are 0.26 on Ga, 0.16 on Ga and 0.10 on Ga.", "energy_eV": {"HSE06": 4015.43}, "of_which_Kumagai_Oba_correction_eV": 0}, {"method": "HSE06", "charge": -1, "stable_for_fermi_levels_eV": null, "net_spin_μB": 0, "structure": "One B lies 0.52 Å from a 4-fold site of Ga, with 3 N at 1.52 to 1.53 Å. A 4-fold site of N is empty, 2.47 Å from the B. Of the host's other atoms, these have drawn together: Ga–Ga from 3.18 to 2.60 Å and Ga–Ga from 3.18 to 2.62 Å.", "energy_eV": {"HSE06": 4019.249}, "of_which_Kumagai_Oba_correction_eV": 0.277}], "search": {"charges_tried": [-1, 0, 1, 2, 3, 4, 5], "r2SCAN_relaxations_in_the_small_cell": 314, "r2SCAN_relaxations_in_the_main_cell": 34, "HSE06_relaxations": 11}, "host_crystal": {"lattice": "relaxed in r²SCAN", "primitive_cell_Å": ["3.1830 0.0000 0.0000", "-1.5915 2.7566 0.0000", "0.0000 0.0000 5.1833"], "atoms_Å": ["Ga 0.0000 1.8377 0.0001", "Ga 1.5915 0.9189 2.5917", "N 0.0000 1.8377 1.9530", "N 1.5915 0.9189 4.5447"], "static_permittivity_in_r2SCAN_xx_yy_zz": [9.6, 9.6, 10.6], "supercells": {"small": {"atoms": 72, "nearest_image_Å": 9.9}, "main": {"atoms": 156, "nearest_image_Å": 12.6, "matrix": [[3, -1, 1], [-2, -3, 2], [1, -2, -2]], "k_point": [0.23, 0.27, 0.25]}, "large": {"atoms": 312, "nearest_image_Å": 16.4}}}, "run_times": ["search of many r²SCAN relaxations, four at a time, in the small cell, 11 runs (71 to 72 atoms): 524 to 1,082 s each on 16 vCPUs (AMD EPYC).", "r²SCAN relaxation, in the main cell, 40 runs: 49 to 217 s each on 8 vCPUs (AMD EPYC).", "HSE06 band edges, in the primitive cell (4 atoms): 11 s on 32 vCPUs (AMD EPYC).", "r²SCAN band edges, in the primitive cell, 2 runs (4 atoms): 6 to 9 s each on 32 vCPUs (AMD EPYC).", "HSE06 relaxation, in the main cell, 12 runs: 6 to 13 s each on one H100.", "r²SCAN relaxation, in the large cell: 58 s on 32 vCPUs (AMD EPYC).", "r²SCAN relaxation, in the large cell, 2 runs: 6 s each on one H100."]}